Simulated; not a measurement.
{"material": "Pnma PtGe(001) on Fm-3m Ir₂P(100)", "family": "joints between two conductors", "design": {"substrate": "Ir2P", "film": "PtGe", "fit": 1}, "method": "One abrupt interface between two stoichiometric slabs in vacuum, at 0 K, with the film strained to the substrate. Indices are on the axes of each space group's standard setting. Each crystal was relaxed beforehand in r²SCAN+rVV10 in VASP. The learned potential PET-MAD ranked its faces and endings, and with D3 chose the arrangement, and but for magnetic metals and some other magnets set the film's thinning and inner displacements and each slab's far face, which DFT holds as they are. r²SCAN+rVV10 in our DFT code (PAW, 480 eV, dipole correction) relaxed up to 6 Å on each side of the interface, and the same atoms of each slab alone, for up to three pairs of endings. The values are those of the pair with the highest work of separation less the cost of its two cuts, which is the potential's less what the bare slabs gain in DFT.", "check_against_measurements": {"summary": "The works were compared with published values for 30 pairs. The 6 pairs of solid elements, whose values rest on estimated surface energies, were 0.27 J/m² off (root mean square), but the 24 of a metal on a carbide, nitride or boride, mostly measured as liquid drops and then raised by 28% (the median by which the solid metals' calculated surface energies exceed their liquids' measured surface tensions), were 1.3 J/m² too high on average, and their differences hardly beat predicting none (1.15 against 1.26 J/m²). The work functions of 41 faces, nearly all of elements, were 0.31 eV off, and 0.11 eV too low on average. Works between other compounds, and the distance, are unchecked. About a fifth of the library was added after this comparison: most of its magnets, ordered alloys and semimetals, every crystal of over 24 atoms, and those with Pr, Nd or a noble gas.", "properties": {"work of separation": {"bar": "missed, with an error in a change of 1.18 J/m², against a bar of 0.45 and 1.44 for predicting no change", "least_change_taken_as_resolved": "1.45 J/m²"}, "contact potential": {"bar": "missed, with an error in a change of 0.41 eV, against a bar of 0.30 and 0.82 for predicting no change", "least_change_taken_as_resolved": "0.45 eV"}}}, "warnings": ["Nothing tests how far the two crystals would react in time, or whether this interface could be grown. Other faces, endings or oxygen contents can give very different values."], "substrate": {"formula": "Ir2P", "space_group": "Fm-3m", "lattice_lengths_A": [5.531, 5.531, 5.531], "face": "(100)", "cells_in_the_ending": 1, "outer_planes_before_relaxing": "Ir₂, P at 1.4 Å, Ir₂ at 2.8 Å", "on_the_relaxed_bare_face": "each element's outermost atom lies at a depth of 0.0 Å for Ir and 1.3 Å for P", "bare_work_function_eV": 5.15}, "film": {"formula": "PtGe", "space_group": "Pnma", "lattice_lengths_A": [5.757, 3.713, 6.092], "face": "(001)", "cells_in_the_ending": 1, "outer_planes_before_relaxing": "Ge, Pt at 0.6 Å, Pt at 1.3 Å, Ge at 2.0 Å", "on_the_relaxed_bare_face": "each element's outermost atom lies at a depth of 0.0 Å for Ge and 1.1 Å for Pt", "note": "The lattice lengths are the unstrained crystal's, and the bare levels the strained film's.", "bare_work_function_eV": 4.78}, "fit": "3 cells of PtGe(001) on 4 of Ir₂P(100), with [100] along [001], in 61.2 Å² and 108 atoms; the film is strained by −0.7% and −3.9% in the plane and +3.6% along its normal", "values": {"work_of_separation_J_per_m2": 3.45, "shortest_distance_across_A": 2.39, "contact_potential_eV": -0.36}, "standard_errors": {}, "definitions": {"work_of_separation_J_per_m2": "The energy to part the interface into two relaxed slabs, with the film still strained.", "shortest_distance_across_A": "The shortest distance between an atom of the substrate and one of the film.", "contact_potential_eV": "The film's work function less the substrate's, on the bare faces that join."}, "search": ["the learned potential PET-MAD, with D3's dispersion, relaxed 32 placings of 2 pairs of endings, and has a work of separation of 3.65 J/m² for this one", "Ir₂P ends, before relaxing and in one cell of its face, in Ir₂, P at 1.4 Å, Ir₂ at 2.8 Å", "PtGe ends, before relaxing and in one cell of its face, in Ge, Pt at 0.6 Å, Pt at 1.3 Å, Ge at 2.0 Å"], "other_endings": [], "bonding": "shortest distance across 2.39 Å (Ge–Ir, the film's atom first); contacts within 1.17 times their covalent radii and 0.7 Å of both atoms' shortest: Ge–Ir 13.1 per nm² at 2.39–2.46 Å, Pt–Ir 13.1 per nm² at 2.66–3.08 Å", "structure": {"cell_A": [[3.911, 3.911, 0.0], [-7.822, 7.822, 0.0], [0.0, 0.0, 40.32]], "symbols": "P Ir Ir P Ir Ir P Ir Ir P Ir Ir P Ir Ir P Ir Ir P Ir Ir P Ir Ir P Ir Ir P Ir Ir P Ir Ir P Ir Ir P Ir Ir P Ir Ir P Ir Ir P Ir Ir P Ir Ir P Ir Ir P Ir Ir P Ir Ir Ge Pt Pt Ge Ge Pt Pt Ge Ge Pt Pt Ge Ge Pt Pt Ge Ge Pt Pt Ge Ge Pt Pt Ge Ge Pt Pt Ge Ge Pt Pt Ge Ge Pt Pt Ge Ge Pt Pt Ge Ge Pt Pt Ge Ge Pt Pt Ge", "substrate_atoms": 60, "positions_from_the_learned_potential_A": [[-1.96, 5.86, 7.43], [0.0, 5.86, 8.68], [-1.95, 7.82, 8.68], [-3.91, 7.82, 10.06], [-1.95, 7.82, 11.44], [-3.91, 5.87, 11.44], [-1.96, 5.87, 12.81], [-3.91, 5.87, 14.2], [-1.96, 7.82, 14.2], [-3.9, 7.81, 15.57], [-1.95, 7.82, 16.92], [-0.01, 5.87, 16.91], [-1.95, 5.87, 18.37], [-3.85, 6.1, 19.77], [-1.86, 7.87, 19.62], [-1.96, 9.78, 7.43], [-3.91, 5.86, 8.68], [-5.86, 7.82, 8.68], [-7.82, 7.82, 10.06], [-5.86, 7.82, 11.44], [-3.91, 9.78, 11.44], [-1.96, 9.78, 12.81], [-3.91, 9.78, 14.2], [-5.87, 7.82, 14.2], [3.9, 3.9, 15.57], [-5.88, 7.81, 16.93], [-3.91, 5.87, 16.99], [-1.97, 9.77, 18.36], [-4.06, 9.45, 19.69], [-6.04, 7.72, 19.66], [-5.87, 9.78, 7.43], [-3.91, 9.78, 8.68], [1.96, 3.91, 8.68], [0.0, 3.91, 10.06], [1.96, 3.91, 11.44], [0.0, 1.96, 11.44], [1.96, 1.96, 12.81], [-0.0, 1.96, 14.2], [1.96, 3.91, 14.2], [-0.01, 3.92, 15.57], [1.94, 3.92, 16.95], [-3.91, 9.77, 16.95], [-5.88, 9.76, 18.27], [-0.11, 1.73, 19.66], [1.59, 3.73, 19.7], [1.96, 5.86, 7.43], [0.0, 1.95, 8.68], [-1.95, 3.91, 8.68], [-3.91, 3.91, 10.06], [-1.95, 3.91, 11.44], [0.0, 5.87, 11.44], [-1.96, 1.96, 12.81], [0.0, 5.87, 14.2], [-1.96, 3.91, 14.2], [-3.91, 3.92, 15.58], [-1.95, 3.91, 16.98], [-0.01, 1.94, 16.93], [1.95, 5.86, 18.34], [0.06, 5.95, 19.62], [-1.69, 3.96, 19.77], [-3.96, 6.44, 32.89], [-4.14, 8.87, 31.97], [-6.07, 6.95, 31.61], [-2.0, 8.41, 30.83], [-4.9, 8.11, 29.72], [-4.75, 5.65, 28.94], [-2.81, 7.61, 28.37], [-2.92, 10.09, 27.63], [-3.99, 6.36, 26.55], [-4.13, 8.84, 25.86], [-6.08, 6.89, 25.26], [-2.09, 8.33, 24.41], [-4.9, 8.12, 23.43], [-4.69, 5.58, 22.73], [-2.95, 7.7, 22.05], [-2.85, 10.29, 21.57], [-6.57, 9.05, 32.89], [1.07, 3.66, 31.97], [-0.85, 1.73, 31.61], [-4.61, 11.01, 30.83], [0.31, 2.9, 29.72], [-7.36, 8.26, 28.94], [-5.41, 10.21, 28.37], [2.29, 4.87, 27.63], [-6.63, 9.0, 26.55], [1.04, 3.68, 25.86], [-0.91, 1.73, 25.26], [-4.8, 10.82, 24.51], [0.32, 2.9, 23.42], [-7.41, 8.22, 23.02], [-5.5, 10.11, 22.08], [2.47, 4.94, 21.57], [-1.36, 3.83, 32.89], [-1.54, 6.26, 31.97], [-3.46, 4.34, 31.61], [0.61, 5.8, 30.83], [-2.3, 5.5, 29.72], [-2.15, 3.04, 28.94], [-0.2, 5.0, 28.37], [-0.31, 7.48, 27.63], [-1.44, 3.81, 26.55], [-1.5, 6.3, 25.77], [-3.45, 4.35, 25.16], [0.54, 5.71, 24.41], [-2.16, 5.64, 23.25], [-2.22, 3.12, 22.73], [-0.1, 4.86, 22.05], [-3.77, 4.03, 21.01]], "relaxed_positions_A": [[-1.96, 5.86, 7.43], [0.0, 5.86, 8.68], [-1.95, 7.82, 8.68], [-3.91, 7.82, 10.06], [-1.95, 7.82, 11.44], [-3.91, 5.87, 11.44], [-1.96, 5.87, 12.81], [-3.91, 5.87, 14.2], [-1.96, 7.82, 14.2], [-3.91, 7.81, 15.57], [-1.97, 7.79, 16.92], [-0.03, 5.86, 16.92], [-1.99, 5.84, 18.39], [-3.85, 6.05, 19.85], [-1.89, 7.87, 19.61], [-1.96, 9.78, 7.43], [-3.91, 5.86, 8.68], [-5.86, 7.82, 8.68], [-7.82, 7.82, 10.06], [-5.86, 7.82, 11.44], [-3.91, 9.78, 11.44], [-1.96, 9.78, 12.81], [-3.91, 9.78, 14.2], [-5.87, 7.82, 14.2], [3.91, 3.91, 15.56], [-5.85, 7.83, 16.94], [-3.94, 5.85, 17.02], [-1.96, 9.8, 18.38], [-4.02, 9.56, 19.68], [-5.95, 7.77, 19.69], [-5.87, 9.78, 7.43], [-3.91, 9.78, 8.68], [1.96, 3.91, 8.68], [0.0, 3.91, 10.06], [1.96, 3.91, 11.44], [0.0, 1.96, 11.44], [1.96, 1.96, 12.81], [0.0, 1.96, 14.2], [1.96, 3.91, 14.2], [-0.01, 3.92, 15.58], [1.96, 3.94, 16.96], [-3.88, 9.79, 16.95], [-5.86, 9.78, 18.27], [-0.07, 1.81, 19.69], [1.67, 3.77, 19.7], [1.96, 5.86, 7.43], [0.0, 1.95, 8.68], [-1.95, 3.91, 8.68], [-3.91, 3.91, 10.06], [-1.95, 3.91, 11.44], [0.0, 5.87, 11.44], [-1.96, 1.96, 12.81], [0.0, 5.87, 14.2], [-1.96, 3.91, 14.2], [-3.91, 3.91, 15.58], [-1.97, 3.88, 17.02], [0.01, 1.96, 16.94], [1.98, 5.86, 18.37], [0.05, 5.93, 19.6], [-1.75, 3.96, 19.85], [-3.91, 6.5, 32.92], [-4.09, 8.93, 32.0], [-6.02, 7.01, 31.64], [-1.95, 8.47, 30.87], [-4.85, 8.17, 29.75], [-4.7, 5.71, 28.97], [-2.76, 7.67, 28.4], [-2.87, 10.15, 27.66], [-3.96, 6.41, 26.58], [-4.08, 8.94, 25.94], [-6.01, 6.96, 25.26], [-2.07, 8.35, 24.47], [-4.85, 8.16, 23.43], [-4.67, 5.61, 22.77], [-2.89, 7.72, 22.07], [-2.79, 10.31, 21.58], [-6.52, 9.11, 32.92], [1.12, 3.72, 32.0], [-0.8, 1.8, 31.64], [-4.56, 11.08, 30.87], [0.36, 2.96, 29.75], [-7.31, 8.32, 28.97], [-5.36, 10.28, 28.4], [2.34, 4.93, 27.66], [-6.6, 9.03, 26.59], [1.12, 3.73, 25.94], [-0.85, 1.81, 25.26], [-4.74, 10.89, 24.53], [0.36, 2.95, 23.42], [-7.37, 8.26, 23.0], [-5.44, 10.16, 22.09], [2.49, 4.99, 21.59], [-1.31, 3.9, 32.92], [-1.48, 6.33, 32.0], [-3.41, 4.4, 31.64], [0.66, 5.86, 30.87], [-2.25, 5.57, 29.75], [-2.1, 3.11, 28.97], [-0.15, 5.06, 28.4], [-0.26, 7.54, 27.66], [-1.4, 3.85, 26.58], [-1.44, 6.37, 25.88], [-3.39, 4.42, 25.17], [0.54, 5.74, 24.47], [-2.16, 5.65, 23.28], [-2.2, 3.13, 22.77], [-0.09, 4.91, 22.06], [-3.87, 3.94, 21.09]], "largest_force_eV_per_A": 0.041}, "run_times": ["structure search with the learned potential PET-MAD and D3 (108 atoms): 237 s on 16 vCPUs (AMD EPYC).", "r²SCAN+rVV10 relaxation of a slab in our DFT code, 3 runs (48 to 108 atoms): 97 to 1,178 s each on 16 vCPUs (AMD EPYC, Intel Xeon).", "r²SCAN+rVV10 single point of a slab in our DFT code, 3 runs (48 to 108 atoms): 68 to 232 s each on 16 vCPUs (AMD EPYC, Intel Xeon)."]}